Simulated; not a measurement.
{"formula": "Bi4Se3", "space_group": "R-3m", "property": "relaxed structure and formation energy", "method": {"name": "r²SCAN+rVV10", "program": "dft", "known_error": "On layered crystals in our tests, it missed measured formation enthalpies by 0.08 eV per atom and volumes by 1.9% on average. Its competing phases and elements may have used one too. Put on one zero, their energies agreed within 0.13 meV per atom in nine of ten, but about one magnetic run in fifty ended in another state."}, "notes": ["The hull is built from a list of measured and predicted phases of these elements, in the same method. Most of those were relaxed by a learned potential and then loosely by DFT, which in a few left the potential's cell as it was.", "Without spin–orbit coupling, which lowers free atoms of Tl, Pb, Bi and Po, the cohesive energy is too high.", "A label such as Bi1 counts that element's sites, in the structure's order.", "The formation energy is relative to rhombohedral Bi and trigonal Se."], "caution": "Some of these results are doubtful; see the notes after them.", "values": {"formation_energy_eV_per_atom": -0.308, "energy_above_hull_meV_per_atom": 5, "cohesive_energy_eV_per_atom": 2.92, "band_gap_eV": 0.0, "states_at_fermi_level_per_eV_per_atom": 0.04, "unenhanced_sommerfeld_coefficient_mJ_per_K2_per_mol_of_atoms": 0.11, "density_g_per_cm3": 8.3, "volume_Å3_per_atom": 30.65, "magnetic_order": "none", "formation_energy_with_spin_orbit_eV_per_atom": -0.256, "band_gap_with_spin_orbit_eV": 0.0, "states_at_fermi_level_with_spin_orbit_per_eV_per_atom": 0.07, "dimensions_of_bonding": 2, "is_polar": false, "nearest_neighbours_Å": {"Bi–Se": 2.89, "Bi–Bi": 3.0}, "neighbours": {"Bi1": "3 Bi at 3.00 Å and 3 Se at 3.57 Å", "Bi2": "6 Se (3 at 2.89 and 3 at 3.08 Å) [BiSe₆ octahedron, angles 88 to 95°]", "Se1": "6 Bi at 3.08 Å", "Se2": "6 Bi (3 at 2.89 and 3 at 3.57 Å)"}, "lowest_mixture_of_other_formulas": [{"formula": "Bi2Se3", "space_group": "R-3m", "share_of_atoms": 0.714, "formation_energy_eV_per_atom": -0.439, "structure_is_from": "the Materials Project"}, {"formula": "Bi", "share_of_atoms": 0.286}], "energy_above_that_mixture_meV_per_atom": 5}, "measured": ["Measured at an unlisted temperature: a = 4.270 Å and c = 40.000 Å (Izvestiya Akademii Nauk SSSR 4, 28, 1968; COD 9011943). The relaxed volume is 1.9% larger. In the measured cell, the relaxed fractional coordinates put every atom within 0.06 Å of its measured place.", "Measured: volume 30.08 Å³/atom (diffraction)."], "structure": {"cell": {"a": 4.269, "c": 40.779}, "sites": [["Bi", "6c", 0, 0, 0.1456], ["Bi", "6c", 0, 0, 0.2879], ["Se", "3a", 0, 0, 0], ["Se", "6c", 0, 0, 0.4156]], "relaxed_in": "r²SCAN+rVV10", "before_relaxation": {"source": "a measured one from the Crystallography Open Database", "space_group": "R-3m", "cell": {"a": 4.27, "c": 40}, "sites": [["Bi", "6c", 0, 0, 0.1445], ["Bi", "6c", 0, 0, 0.287], ["Se", "3a", 0, 0, 0], ["Se", "6c", 0, 0, 0.417]]}}, "notes_on_the_results": {"notes": ["DFT reaches this structure both by itself and after a learned potential has taken the relaxation's first steps. No distortion of lower symmetry was looked for, except any that an order of spins or orbitals brings, so the crystal may be unstable against one.", "The values with spin–orbit coupling rest on a further run, with no atom moved. All the others leave it out. In our tests on four compounds of Pb, formation energies lay 0.12 eV per atom below measured enthalpies on average without the coupling, and 0.03 below with it. The coupling's change in the states at the Fermi level is only rough, above all near a band's edge, since its tetrahedra aren't corrected for the bands' curvature. The states vary steeply with energy near the Fermi level, so their average can be far from the density at that level itself.", "The states at the Fermi level are averaged over about 0.1 eV. Its bands overlap so little that this average may be what gives it most of them, so they and the Sommerfeld coefficient are only rough.", "Through its 3 Se, Bi1 shares edges with 3 Bi, and corners with 9 Bi (Bi–Se–Bi 73 to 165°). Through its 6 Se, Bi2 shares edges with 12 Bi, and corners with 6 Bi (Bi–Se–Bi 165 to 180°).", "The strongest bonds, judged by their lengths, form layers, and the shortest contact between those is Bi–Se at 3.57 Å.", "Learned potentials relaxed some other structures of this formula and put them higher, and DFT didn't calculate them. The nearest is in space group Pnma, and is estimated to lie about 155 meV per atom higher.", "The relaxed crystal is itself among the listed phases, one from the Materials Project, and the Materials Project or the COD lists a sample in its space group.", "No moments survive from a start with parallel spins.", "It has no gap, as the valence and conduction bands overlap, by at least 0.05 eV.", "With spin–orbit coupling it has no gap, as the valence and conduction bands overlap by at least 0.43 eV. Without it there is none, as they overlap by at least 0.05 eV. The two overlaps come from different k-points, so a change in them needn't all be the coupling's.", "Its bands, in r²SCAN+rVV10, touch or overlap only slightly, and that functional can close a real gap."]}, "run_times": {"relaxation_and_ground_state": ["r²SCAN+rVV10 single point, 4 runs (7 atoms): from 6 s (100 k-points, light settings) to 9 s (100 k-points, spin-polarised, light settings) on 4 vCPUs (AMD EPYC), summing to 32 s.", "r²SCAN+rVV10 relaxation, 4 runs (7 atoms): from 8 s (100 k-points, 2 steps) to 18 s (100 k-points, 8 steps) on 4 vCPUs (AMD EPYC), summing to 49 s.", "r²SCAN+rVV10 relaxation, 2 runs (7 atoms): 9 s (196 k-points, 7 steps) and 16 s (432 k-points, 5 steps) on 16 vCPUs.", "r²SCAN+rVV10 single point with band energies, 2 runs (7 atoms, 256 k-points): 6 s (bands at 113 k-points) and 15 s (bands at 342 k-points) on 16 vCPUs (AMD EPYC).", "r²SCAN+rVV10 single point with band energies, 2 runs (7 atoms, 256 k-points): 11 s (bands at 37 k-points) and 13 s (bands at 38 k-points) on 4 vCPUs (AMD EPYC).", "r²SCAN+rVV10 single point with density of states (7 atoms, 100 k-points, 800-point k-mesh for the density of states): 5 s on 16 vCPUs (AMD EPYC).", "r²SCAN+rVV10+SOC single point with density of states (7 atoms, 100 k-points, 800-point k-mesh for the density of states): 15 s on 16 vCPUs (AMD EPYC).", "r²SCAN+rVV10+SOC single point with band energies (7 atoms, 100 k-points, bands at 8 k-points): 15 s on 16 vCPUs (Intel Xeon).", "Together these used 29 vCPU-minutes."]}}